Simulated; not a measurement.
{"formula": "SiC", "space_group": "R3m", "property": "lattice thermal conductivity", "of": {"temperature_K": 300}, "method": {"name": "the phonons' Boltzmann equation with three-phonon, four-phonon and isotope scattering, and wave-like tunnelling between branches, on forces from r²SCAN", "program": "Our DFT code, phono3py 4.13 and FourPhonon 1.3, with our own scripts for the force constants", "known_error": "In our test of r²SCAN near 300 K on 44 crystals that are bonded in three dimensions, it lay typically 13% above single crystals' measured values and 50% above polycrystals', and one in ten was off by a factor of 2."}, "notes": ["The conductivity is a mean over directions, for the perfect lattice as it is at 0 K, whether or not that survives to this temperature.", "The force constants were fitted to the forces in 142 randomly displaced supercells, with Born charges found by perturbation theory in our DFT code with r²SCAN.", "The strongest bonds set the cubic forces' share, which says little of a loosely held atom.", "The carriers' medians are weighted by the heat that each mode carries, and that of the free path needn't be the product of the other two. These medians follow whichever modes still carry the heat, so more scattering can raise them.", "Branches are counted from the lowest at each wavevector.", "The phonons' mesh has 867 wavevectors, and a listed mode's share of the heat is that of all its equivalent wavevectors together. The modes nearest Γ also stand for the longer waves that the mesh misses, so their shares, and those of the lowest frequencies, depend on the mesh.", "The grains' walls are taken to scatter every phonon.", "Wavevectors q are in the reciprocal axes of the conventional cell.", "The remaining notes are on the crystal's structure and ground state.", "The gap in r²SCAN is typically 20 to 30% too narrow, by our tests."], "caution": "The crystal's structure or ground state is in some doubt; see the notes after the results.", "structure": {"cell": {"a": 3.078, "c": 37.775}, "sites": [["Si", "3a", 0, 0, 0], ["Si", "3a", 0, 0, 0.1334], ["Si", "3a", 0, 0, 0.2668], ["Si", "3a", 0, 0, 0.5334], ["Si", "3a", 0, 0, 0.7334], ["C", "3a", 0, 0, 0.05], ["C", "3a", 0, 0, 0.1833], ["C", "3a", 0, 0, 0.3167], ["C", "3a", 0, 0, 0.5835], ["C", "3a", 0, 0, 0.7835]], "relaxed_in": "r²SCAN", "starting_structure": "a calculated one from the Materials Project"}, "values": {"conductivity_W_per_m_K": 380, "conductivity_by_axis_W_per_m_K": {"a": 400, "b": 400, "c": 320}, "isotopically_pure_conductivity_W_per_m_K": 430, "conductivity_in_100_nm_grains_W_per_m_K": 89, "lattice_thermal_diffusivity_mm2_per_s": 180, "isochoric_heat_capacity_MJ_per_m3_K": 2.15, "heat_carriers": {"median_free_path_nm": 670, "median_speed_km_per_s": 7.1, "median_lifetime_ps": 84, "percent_of_heat_capacity_that_carries_half_the_heat": 1.9}, "frequency_below_which_heat_is_carried_cm-1": {"50%": 179, "90%": 362}, "percent_of_heat_by_frequency_cm-1": {"0 to 100": 21, "100 to 150": 19, "150 to 200": 17, "200 to 250": 10, "250 to 300": 13, "300 to 350": 8, "350 to 400": 5, "400 to 450": 3, "over 450": 4}, "percent_of_heat_by_branch": {"1": 23, "2": 20, "3": 14, "4": 12, "5": 9, "6": 3, "7 to 30": 19}, "modes_that_carry_the_most_heat": [{"branch": 2, "at": "q = (1/17, 0, 0)", "equivalent_wavevectors": 6, "frequency_cm-1": 58, "speed_km_per_s": 7.7, "lifetime_ps": 750, "percent_of_heat": 5.1}, {"branch": 1, "at": "q = (1/17, 0, 0)", "equivalent_wavevectors": 6, "frequency_cm-1": 53, "speed_km_per_s": 7.2, "lifetime_ps": 770, "percent_of_heat": 4.8}, {"branch": 4, "at": "q = (0, 1/17, 1)", "equivalent_wavevectors": 6, "frequency_cm-1": 137, "speed_km_per_s": 12, "lifetime_ps": 210, "percent_of_heat": 3.5}, {"branch": 4, "at": "q = (1/17, 0, 1)", "equivalent_wavevectors": 6, "frequency_cm-1": 139, "speed_km_per_s": 12, "lifetime_ps": 190, "percent_of_heat": 3.2}, {"branch": 3, "at": "q = (1/17, 0, 0)", "equivalent_wavevectors": 6, "frequency_cm-1": 94, "speed_km_per_s": 13, "lifetime_ps": 160, "percent_of_heat": 2.9}, {"branch": 5, "at": "q = (1/17, 1/17, 1)", "equivalent_wavevectors": 12, "frequency_cm-1": 184, "speed_km_per_s": 11, "lifetime_ps": 110, "percent_of_heat": 2.4}, {"branch": 1, "at": "q = (0, 0, 1)", "equivalent_wavevectors": 2, "frequency_cm-1": 63, "speed_km_per_s": 7.0, "lifetime_ps": 640, "percent_of_heat": 1.8}, {"branch": 2, "at": "q = (0, 0, 1)", "equivalent_wavevectors": 2, "frequency_cm-1": 63, "speed_km_per_s": 7.0, "lifetime_ps": 640, "percent_of_heat": 1.8}], "heat_capacity_weighted_anharmonic_linewidth_percent_of_frequency": 0.13, "cubic_forces_at_classical_thermal_displacements_percent_of_harmonic": 10, "four_phonon_percent_of_heat_carrying_phonons_scattering": 1, "tunnelling_percent_of_conductivity": 0}, "measured": ["Measured on SiC (phase not stated): thermal conductivity 5 W/(cm K) (approximate).", "Measured on SiC (hexagonal α, P63mc): thermal conductivity 490 W/(m K) (single crystal, in the basal plane, 298 K).", "Measured on SiC (4H, P63mc): thermal conductivity 345 W/(m K) (single crystal, along c, 300 K, semi-insulating).", "Measured on SiC (phase not stated): thermal conductivity 4.9 W/(cm K) (approximate).", "Measured on SiC (6H, P63mc): thermal conductivity 4.9 W/(cm K) (single crystal, in the basal plane, 300 K, n-type, N impurity 1e17 per cm3, longitudinal heat flow).", "Measured on SiC (6H, P63mc): thermal conductivity 273 W/(m K) (single crystal, along c, 300 K, semi-insulating).", "Measured on SiC (4H, P63mc): thermal conductivity 4.9 W/(cm K) (very high purity, lightly n-type)."], "ground_state": {"method": "r²SCAN", "program": "our DFT code", "energy_above_hull_meV_per_atom": 0, "magnetic_order": "none"}, "notes_on_the_results": {"notes": ["The conductivity would be 1% higher without four-phonon scattering, and 4% lower in the relaxation-time approximation.", "Our own correction for the longest sound waves, which phono3py's mesh samples poorly, gives 12% of the conductivity.", "A separate calculation of its harmonic spectrum, by frozen waves, found no imaginary mode at its own wavevectors.", "The remaining notes are on the crystal's structure and ground state.", "Another structure of this formula is level with the crystal within the error of its estimate. The estimate rests on a stored DFT result in VASP's r²SCAN, shifted by a fit to the scale of our DFT code's r²SCAN. Only the shift depends on a structure that a learned potential relaxed."]}, "run_times": {"this_property": ["Drawing of randomly displaced supercells: 2 s on 4 vCPUs (Intel Xeon).", "Our DFT code, r²SCAN single point, 110 runs: from 4 s (50 atoms, 12 k-points) to 11 s (50 atoms, 24 k-points) on 16 vCPUs (AMD EPYC), summing to 12 min.", "Our DFT code, r²SCAN single point, 36 runs (30 atoms): from 6 s (18 k-points) to 12 s (24 k-points) on 4 vCPUs (AMD EPYC), summing to 5.2 min.", "Our DFT code, r²SCAN DFPT permittivity and Born charges with their ground state (10 atoms, 121 k-points, 256-point k-mesh for the density and further k-points of its own for the field's response): 13 s on 16 vCPUs (AMD EPYC).", "phono3py and FourPhonon, phonon Boltzmann transport with three-phonon scattering and randomly sampled four-phonon processes, after a fit of force constants to given forces (10 atoms, 867 three-phonon q-points): 3.4 min on 16 vCPUs (Intel Xeon).", "Together these used 4.6 vCPU-hours."]}}